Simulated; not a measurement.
{"subject": "A step of wet etching: the Si–N bond of Si(NH₂)₃–NH₂, attacked in water by F⁻, with 6 further water molecules", "context": "The cluster is a free molecule that stands for one site of silicon nitride, with no lattice to hold it. The etchant is met in ammonium fluoride and buffered HF. Clusters and etchants are crossed systematically, so this needn't be a workable etch, and one step's rate isn't a film's etch rate.", "cluster_smiles": "N[Si:1](N)(N)[NH2:2]", "etchant_smiles": "[F-:3]", "numbered_atoms": "1 is the centre, 2 leaves it, and 3 or an atom like it attacks. Protons on N, O, S and halogens are free to move, so the names are of the starting forms.", "total_charge": -1, "method": {"search": "A learned potential (OrbMol-v2), with a correction for the solvent that we fitted to DFT, searched at random for the complexes, intermediates and saddles, with protons passing directly or by way of the other molecules. It kept only paths on which the named etchant breaks the named bond, though a water may bind the centre too, and which leave the cluster's other bonds whole. So an attack by another of the molecules, on another bond or on a capping group may be faster. Most of that search ran on a quicker network that we taught to copy the potential, which then refined the lowest. All structures are closed shells, so no path by way of radicals, or of the solid's own electrons and holes, was searched.", "structures_and_vibrations": "B3LYP-D4 in PySCF, in a C-PCM continuum of water with SMD's radii (but at least 2 Å for metals), then converged the lowest candidates, followed each saddle downhill to both its ends by relaxations in short steps, and gave the vibrations, by differences of its forces. Its basis is def2-SVP on H to F, and def2-TZVP on heavier atoms without the main groups' f functions, with diffuse functions on N, chalcogens and halogens. Every structure, vibration and energy here is from DFT or beyond. ", "energies": "Final energies are single points by PySCF, in the def2-TZVPD basis with density fitting, in SMD's continuum of water at 25 °C, with SMD18's radii for Br and I and at least 2 Å for each metal. Elements past Kr have def2's scalar-relativistic core potentials, and there is no other relativity, no spin–orbit coupling and no counterpoise correction. The second continuum is C-PCM, with 1.2 times the van der Waals radii (1.32 Å for H, and at least 2.4 Å for metals) and no surface tensions. The values in a vacuum are on the same structures. There most ions with two or more negative charges don't bind their last electrons, which only the basis holds in. CCSD(T) is a composite estimate of its basis limit in a vacuum, with ωB97M-V's solvation energy added: Hartree–Fock in quadruple zeta, MP2's correlation extrapolated from triple and quadruple zeta (both by PySCF), and Psi4's DLPNO-CCSD(T) less its local MP2 in triple zeta, with its normal cut-offs, but for a tight one on pairs and looser ones on triples. The bases are jun-cc-pV(n+d)Z for H, B to F and Al to Cl, cc-pwCVnZ for the d block, and aug-cc-pwCVnZ less its highest diffuse shell for the heavier p block, with core potentials from Cu on. The d block's outer cores and the heavier p block's d shells are correlated, and other cores are frozen. On 14 small reactions of ours, the local approximation was 0.014 eV (0.6% of their mean size) from canonical CCSD(T) on average, and at most 0.04 eV (3%), and bound every complex a little too weakly.", "charges_and_bond_orders": "Charges, Wiberg's bond orders (both in intrinsic atomic orbitals) and frontier levels are ωB97M-V's in SMD. Atoms are numbered by their lines in that point's own structure, and angles are in degrees.", "free_energies": "A free energy adds to each method's energy the zero-point and thermal terms of a rigid rotor and harmonic oscillator, with Grimme's free-rotor entropy for soft modes, at 1 mol/L. Each state is the lowest arrangement that was found for it, with no symmetry number or entropy of conformers, so values are for one bond. Changes of conformer and of hydrogen bonds, the moves of protons away from an intermediate's centre or within the reactants' and products' complexes, and a metal's uptake of water are all taken to be fast.", "barriers_and_rates": "The barrier is the largest rise in free energy along the path, from the separate reactants, their complex, or any intermediate that is reached before that rise's top. B3LYP-D4, with estimated thermal terms, judges which minima off the path are so reached. But where such a minimum seemed deep enough to raise the barrier, and its way in lay within about 30 kJ/mol of that top, ωB97M-V at 25 °C settles it for all methods. Every method's barrier is along the path that is lowest by ωB97M-V, which needn't be its own lowest. Rates are Eyring's, with no tunnelling or recrossing. The continuum is that of pure water at 25 °C at every temperature, which is a rough stand-in for a hot or concentrated bath, and its own entropy is counted in the energy. Bringing molecules together costs a gas's entropy here, so a barrier from the separate reactants probably grows too fast with temperature, by roughly 15 kJ/mol in 100 K, and these rates give no reliable activation energy."}, "known_errors": "These calculations missed their check against measurements, in every method. On 31 measured rates of molecules in water, ωB97M-V's barriers are 13 kJ/mol (17%) off on average, which is over a hundredfold in rate. It orders 49 of 53 clearly different pairs of molecules' rates rightly, but its differences are about as far off as the measured ones are large. Against 19 etch rates of Si, Ge and their compounds, each taken as one site's barrier, it's 27 kJ/mol (30%) off, and orders only 16 of 21 clear pairs rightly, so it doesn't predict selectivities. Its 22 activation energies are 30 kJ/mol (51%) too low on average. No molecule tested an oxidation, fluoride's attack on Si, or any bond of Si or Ge but Si–O, and nothing tested HfO₂, ZrO₂, a low-k film or any III–V compound but AlN. For Si–N bonds, ωB97M-V's barriers are 38 kJ/mol (40%) too low on average against six etch rates of silicon nitride, and they wrongly make it faster than silica in dilute HF. In our own tests, three new searches in place of the one, with an earlier and less thorough way of following them up, moved 102 barriers by 4 kJ/mol (6%) on average, 13 of them by over 10, and by at most 26. Converging and vibrating the structures again in a triple-zeta basis on every atom moved 21 smaller cases' barriers by 1.2 kJ/mol (1.4%) on average, and by at most 4. The forces leave out the grid's response. Adding it, on a finer grid, moved 34 structures' free energies by 0.3 kJ/mol on average (0.4% of a typical barrier), and by at most 3.", "separate_reactants": {"about": "The zero of every level is the cluster alone at 1 mol/L, and the etchant together with its waters at 1 mol/L, each in the continuum. The etchant's waters are arranged as in a further search, for forms with fewer hydrogen bonds, whose softer vibrations lower the free energy. ", "cluster": {"centre": "Si2", "centre's_charge": 1.73, "centre's_neighbours": [{"atoms": "Si2–N5", "group": "NH₂, which leaves", "length_ang": 1.724, "bond_order": 0.8, "charge": -1.06, "hydrogen_bonds_accepted": 0}, {"atoms": "Si2–N1", "group": "NH₂", "length_ang": 1.724, "bond_order": 0.8, "charge": -1.06, "hydrogen_bonds_accepted": 0, "angle_from_the_leaving_atom": 103}, {"atoms": "Si2–N3", "group": "NH₂", "length_ang": 1.724, "bond_order": 0.8, "charge": -1.06, "hydrogen_bonds_accepted": 0, "angle_from_the_leaving_atom": 103}, {"atoms": "Si2–N4", "group": "NH₂", "length_ang": 1.724, "bond_order": 0.8, "charge": -1.06, "hydrogen_bonds_accepted": 0, "angle_from_the_leaving_atom": 123}], "highest_filled_eV": -9.204, "lowest_empty_eV": 0.841}, "etchant_with_its_waters": {"molecules": "F⁻ + 6 H₂O", "highest_filled_eV": -11.14, "imaginary_modes_counted_as_real_per_cm": ["4i"]}}, "mechanism": "associative: the centre takes a new group, and the bond breaks afterwards", "lowest_path_found": [{"point": "the reactants' complex", "molecules": "SiH₈N₄ + F⁻ + 6 H₂O", "free_energy_at_25_C_kJ_per_mol": {"ωB97M-V": 30.8, "PBE0-D3(BJ)": 17.6, "r²SCAN-D4": 20.3, "LC-ωPBE-D3(BJ)": 28.2, "ωB97M-V in C-PCM": 35.3}, "energy_without_thermal_terms_by_ωB97M-V_kJ_per_mol": -50.8, "centre": "Si2", "centre's_charge": 1.74, "centre's_neighbours": [{"atoms": "Si2–N5", "group": "NH₂, which leaves", "length_ang": 1.734, "bond_order": 0.77, "charge": -1.02, "hydrogen_bonds_accepted": 1}, {"atoms": "Si2–N1", "group": "NH₂", "length_ang": 1.731, "bond_order": 0.79, "charge": -1.02, "hydrogen_bonds_accepted": 1, "angle_from_the_leaving_atom": 104}, {"atoms": "Si2–N3", "group": "NH₂", "length_ang": 1.729, "bond_order": 0.79, "charge": -1.02, "hydrogen_bonds_accepted": 1, "angle_from_the_leaving_atom": 106}, {"atoms": "Si2–N4", "group": "NH₂", "length_ang": 1.722, "bond_order": 0.79, "charge": -1.02, "hydrogen_bonds_accepted": 1, "angle_from_the_leaving_atom": 118}]}, {"point": "saddle 1", "what": "Between the two ends of its descents, Si2–F6 forms.", "unstable_mode_per_cm": "152i", "that_mode_mostly_changes": ["Si2–F6"], "free_energy_at_25_C_kJ_per_mol": {"ωB97M-V": 63.3, "PBE0-D3(BJ)": 55.8, "r²SCAN-D4": 51.5, "LC-ωPBE-D3(BJ)": 64.7, "ωB97M-V in C-PCM": 67.7}, "energy_without_thermal_terms_by_ωB97M-V_kJ_per_mol": -27.0, "centre": "Si2", "centre's_charge": 1.73, "centre's_neighbours": [{"atoms": "Si2–N5", "group": "NH₂, which leaves", "length_ang": 1.778, "bond_order": 0.7, "charge": -1.01, "hydrogen_bonds_accepted": 1}, {"atoms": "Si2–N1", "group": "NH₂", "length_ang": 1.748, "bond_order": 0.76, "charge": -1.0, "hydrogen_bonds_accepted": 1, "angle_from_the_leaving_atom": 105}, {"atoms": "Si2–N3", "group": "NH₂", "length_ang": 1.748, "bond_order": 0.75, "charge": -1.0, "hydrogen_bonds_accepted": 1, "angle_from_the_leaving_atom": 98}, {"atoms": "Si2–N4", "group": "NH₂", "length_ang": 1.749, "bond_order": 0.75, "charge": -0.99, "hydrogen_bonds_accepted": 1, "angle_from_the_leaving_atom": 97}, {"atoms": "Si2–F6", "group": "F", "length_ang": 2.282, "bond_order": 0.18, "charge": -0.69, "hydrogen_bonds_accepted": 2, "angle_from_the_leaving_atom": 175}]}, {"point": "intermediate 1", "what": "an adduct", "molecules": "SiH₈N₄F⁻ + 6 H₂O", "free_energy_at_25_C_kJ_per_mol": {"ωB97M-V": 53.0, "PBE0-D3(BJ)": 44.8, "r²SCAN-D4": 39.1, "LC-ωPBE-D3(BJ)": 54.9, "ωB97M-V in C-PCM": 54.8}, "energy_without_thermal_terms_by_ωB97M-V_kJ_per_mol": -39.8, "centre": "Si2", "centre's_charge": 1.72, "centre's_neighbours": [{"atoms": "Si2–N5", "group": "NH₂, which leaves", "length_ang": 1.829, "bond_order": 0.63, "charge": -1.0, "hydrogen_bonds_accepted": 1}, {"atoms": "Si2–N1", "group": "NH₂", "length_ang": 1.766, "bond_order": 0.73, "charge": -0.99, "hydrogen_bonds_accepted": 1, "angle_from_the_leaving_atom": 98}, {"atoms": "Si2–N3", "group": "NH₂", "length_ang": 1.766, "bond_order": 0.72, "charge": -0.99, "hydrogen_bonds_accepted": 1, "angle_from_the_leaving_atom": 93}, {"atoms": "Si2–N4", "group": "NH₂", "length_ang": 1.77, "bond_order": 0.72, "charge": -0.98, "hydrogen_bonds_accepted": 1, "angle_from_the_leaving_atom": 91}, {"atoms": "Si2–F6", "group": "F", "length_ang": 1.885, "bond_order": 0.35, "charge": -0.63, "hydrogen_bonds_accepted": 2, "angle_from_the_leaving_atom": 176}]}, {"point": "saddle 2", "what": "Between the two ends of its descents, H29 moves from O11 to N5.", "unstable_mode_per_cm": "774i", "that_mode_mostly_changes": ["N5–H29", "O11–H29"], "free_energy_at_25_C_kJ_per_mol": {"ωB97M-V": 55.5, "PBE0-D3(BJ)": 37.1, "r²SCAN-D4": 32.1, "LC-ωPBE-D3(BJ)": 52.2, "ωB97M-V in C-PCM": 51.4}, "energy_without_thermal_terms_by_ωB97M-V_kJ_per_mol": -26.9, "centre": "Si2", "centre's_charge": 1.76, "centre's_neighbours": [{"atoms": "Si2–N5", "group": "NH₂, which leaves", "length_ang": 1.889, "bond_order": 0.54, "charge": -0.92, "hydrogen_bonds_accepted": 1}, {"atoms": "Si2–N1", "group": "NH₂", "length_ang": 1.768, "bond_order": 0.72, "charge": -1.0, "hydrogen_bonds_accepted": 1, "angle_from_the_leaving_atom": 91}, {"atoms": "Si2–N3", "group": "NH₂", "length_ang": 1.767, "bond_order": 0.73, "charge": -0.99, "hydrogen_bonds_accepted": 1, "angle_from_the_leaving_atom": 91}, {"atoms": "Si2–N4", "group": "NH₂", "length_ang": 1.772, "bond_order": 0.71, "charge": -1.0, "hydrogen_bonds_accepted": 1, "angle_from_the_leaving_atom": 93}, {"atoms": "Si2–F6", "group": "F", "length_ang": 1.767, "bond_order": 0.44, "charge": -0.69, "hydrogen_bonds_accepted": 0, "angle_from_the_leaving_atom": 178}], "other_changing_bonds": [{"atoms": "N5–H29", "length_ang": 1.368, "bond_order": 0.38}, {"atoms": "O11–H29", "length_ang": 1.163, "bond_order": 0.48}]}, {"point": "intermediate 2", "what": "an adduct", "molecules": "SiH₉N₄F + OH⁻ + 5 H₂O", "free_energy_at_25_C_kJ_per_mol": {"ωB97M-V": 36.8, "PBE0-D3(BJ)": 22.7, "r²SCAN-D4": 17.8, "LC-ωPBE-D3(BJ)": 36.7, "ωB97M-V in C-PCM": 30.7}, "energy_without_thermal_terms_by_ωB97M-V_kJ_per_mol": -53.6, "centre": "Si2", "centre's_charge": 1.77, "centre's_neighbours": [{"atoms": "Si2–N5", "group": "NH₃, which leaves", "length_ang": 1.998, "bond_order": 0.42, "charge": -0.78, "hydrogen_bonds_accepted": 0}, {"atoms": "Si2–N1", "group": "NH₂", "length_ang": 1.764, "bond_order": 0.72, "charge": -1.01, "hydrogen_bonds_accepted": 1, "angle_from_the_leaving_atom": 88}, {"atoms": "Si2–N3", "group": "NH₂", "length_ang": 1.732, "bond_order": 0.8, "charge": -1.05, "hydrogen_bonds_accepted": 0, "angle_from_the_leaving_atom": 89}, {"atoms": "Si2–N4", "group": "NH₂", "length_ang": 1.763, "bond_order": 0.72, "charge": -1.01, "hydrogen_bonds_accepted": 1, "angle_from_the_leaving_atom": 89}, {"atoms": "Si2–F6", "group": "F", "length_ang": 1.728, "bond_order": 0.47, "charge": -0.67, "hydrogen_bonds_accepted": 0, "angle_from_the_leaving_atom": 179}]}, {"point": "saddle 3", "what": "Between the two ends of its descents, Si2–N5 breaks.", "unstable_mode_per_cm": "85i", "that_mode_mostly_changes": ["Si2–N5"], "free_energy_at_25_C_kJ_per_mol": {"ωB97M-V": 53.9, "PBE0-D3(BJ)": 46.0, "r²SCAN-D4": 40.2, "LC-ωPBE-D3(BJ)": 59.2, "ωB97M-V in C-PCM": 53.0}, "energy_without_thermal_terms_by_ωB97M-V_kJ_per_mol": -19.5, "centre": "Si2", "centre's_charge": 1.84, "centre's_neighbours": [{"atoms": "Si2–N5", "group": "NH₃, which leaves", "length_ang": 2.881, "bond_order": 0.09, "charge": -0.86, "hydrogen_bonds_accepted": 0}, {"atoms": "Si2–N1", "group": "NH₂", "length_ang": 1.729, "bond_order": 0.77, "charge": -1.02, "hydrogen_bonds_accepted": 1, "angle_from_the_leaving_atom": 77}, {"atoms": "Si2–N3", "group": "NH₂", "length_ang": 1.708, "bond_order": 0.83, "charge": -1.05, "hydrogen_bonds_accepted": 0, "angle_from_the_leaving_atom": 80}, {"atoms": "Si2–N4", "group": "NH₂", "length_ang": 1.722, "bond_order": 0.77, "charge": -1.01, "hydrogen_bonds_accepted": 1, "angle_from_the_leaving_atom": 79}, {"atoms": "Si2–F6", "group": "F", "length_ang": 1.646, "bond_order": 0.58, "charge": -0.61, "hydrogen_bonds_accepted": 0, "angle_from_the_leaving_atom": 176}]}, {"point": "the products' complex", "molecules": "SiH₇N₃OF⁻ + NH₃ + 5 H₂O", "free_energy_at_25_C_kJ_per_mol": {"ωB97M-V": -16.8, "PBE0-D3(BJ)": -22.1, "r²SCAN-D4": -32.6, "LC-ωPBE-D3(BJ)": -16.0, "ωB97M-V in C-PCM": -10.8}, "energy_without_thermal_terms_by_ωB97M-V_kJ_per_mol": -99.4, "centre": "Si2", "centre's_charge": 1.78, "centre's_neighbours": [{"atoms": "Si2–N5", "group": "NH₃, which leaves", "length_ang": 4.591, "bond_order": 0, "charge": -0.84, "hydrogen_bonds_accepted": 1}, {"atoms": "Si2–N1", "group": "NH₂", "length_ang": 1.762, "bond_order": 0.72, "charge": -1.01, "hydrogen_bonds_accepted": 1}, {"atoms": "Si2–N3", "group": "NH₂", "length_ang": 1.757, "bond_order": 0.73, "charge": -1.01, "hydrogen_bonds_accepted": 1}, {"atoms": "Si2–N4", "group": "NH₃", "length_ang": 2.111, "bond_order": 0.33, "charge": -0.77, "hydrogen_bonds_accepted": 0}, {"atoms": "Si2–F6", "group": "F", "length_ang": 1.729, "bond_order": 0.48, "charge": -0.66, "hydrogen_bonds_accepted": 0}, {"atoms": "Si2–O9", "group": "O", "length_ang": 1.623, "bond_order": 0.85, "charge": -1.04, "hydrogen_bonds_accepted": 3}]}], "barrier": {"at_25_C_kJ_per_mol": {"ωB97M-V": 63.3, "PBE0-D3(BJ)": 55.8, "r²SCAN-D4": 51.5, "LC-ωPBE-D3(BJ)": 64.7, "ωB97M-V in C-PCM": 67.7}, "range_over_the_methods_kJ_per_mol": 16.2, "that_range_as_percent_of_ωB97M-V's_barrier": 26, "by_ωB97M-V_it_runs": "from the separate reactants to saddle 1", "its_parts_by_ωB97M-V_kJ_per_mol": {"energy_in_a_vacuum": -33.6, "the_continuum": 6.5, "zero_point_energy": 22.5, "thermal_enthalpy": -11.3, "minus_T_times_entropy": 79.1}, "the_same_rise_by_the_structures'_B3LYP-D4_kJ_per_mol": 64.2}, "rates": [{"celsius": 25, "barrier_by_ωB97M-V_kJ_per_mol": 63.3, "log10_of_the_rate_per_second_with_1_mol_per_L_of_etchant": {"ωB97M-V": 1.7, "PBE0-D3(BJ)": 3.0, "r²SCAN-D4": 3.8, "LC-ωPBE-D3(BJ)": 1.5, "ωB97M-V in C-PCM": 0.9}, "log10_of_the_dilute_rate_constant_from_the_separate_reactants_by_ωB97M-V_L_per_mol_s": 1.7}, {"celsius": 80, "barrier_by_ωB97M-V_kJ_per_mol": 77.3, "log10_of_the_rate_per_second_with_1_mol_per_L_of_etchant": {"ωB97M-V": 1.4, "PBE0-D3(BJ)": 2.5, "r²SCAN-D4": 3.2, "LC-ωPBE-D3(BJ)": 1.2, "ωB97M-V in C-PCM": 0.8}}], "net_reaction": {"about": "That bond's reaction with the neutral reagent, between separate molecules in the continuum with no explicit water, each at 1 mol/L but for water, which is pure. Against eight measured equilibria, ωB97M-V's net reactions are 28 kJ/mol (109%) too favourable for the four in which HF replaces a borate's OH, and 6 (47%) off on average for the rest. Against the NBS tables (Wagman et al., J. Phys. Chem. Ref. Data 11, Suppl. 2, 1982), ωB97M-V in SMD hydrates a lone HF 14 kJ/mol (43%) too weakly, and a water 4 kJ/mol (16%) too strongly, which by itself makes the side with HF too high.", "smiles": "F + N[Si](N)(N)N >> N + N[Si](N)(N)F", "free_energy_at_25_C_kJ_per_mol": {"ωB97M-V": -97.4, "PBE0-D3(BJ)": -93.3, "r²SCAN-D4": -100.8, "LC-ωPBE-D3(BJ)": -94.6, "CCSD(T)": -95.3, "ωB97M-V in C-PCM": -98.0}, "energy_without_thermal_terms_by_ωB97M-V_kJ_per_mol": -91.0}, "other_saddles_or_held_points": {"about": "These are the structures' own B3LYP-D4 energies, with no thermal terms, above the reactants' complex. None is on the paths above.", "list": [{"between": ["the reactants' complex", "intermediate 2"], "is_a_saddle": true, "energy_kJ_per_mol": 62.0, "changing_bonds_ang": ["Si–F 2.37"]}]}, "starts_in_the_search": 8791, "series": ["Si–NH₂, with NH₂ or OH on the centre, in which what changes is the number of OH groups on the centre", "Si–NH₂, with NH₂ or F on the centre, in which what changes is the number of F groups on the centre", "Si–NH₂, with NH₂ or NHSiH₃ on the centre, in which what changes is the number of NHSiH₃ groups on the centre", "Si(NH₂)₃ bound to N, in which what changes is the group that leaves", "Si(NH₂)₃–NH₂ with each etchant"], "structures_ang": {"the separate cluster": ["N -1.198 -1.166 0.421", "Si 0.000 -0.001 -0.001", "N 0.064 1.573 0.702", "N -0.334 0.322 -1.661", "N 1.466 -0.730 0.536", "H -1.166 -1.616 1.333", "H -2.162 -1.032 0.125", "H -0.646 2.262 0.464", "H 0.356 1.682 1.670", "H -0.529 -0.448 -2.296", "H 0.169 1.063 -2.143", "H 2.333 -0.197 0.517", "H 1.647 -1.711 0.332"], "the reactants' complex": ["N 0.080 2.489 -1.498", "Si -0.627 1.306 -0.451", "N -2.241 0.717 -0.649", "N 0.344 -0.094 -0.698", "N -0.575 2.056 1.112", "F -0.043 -2.428 1.076", "O 2.159 -1.487 2.061", "O 2.774 2.627 -0.330", "O -0.501 -1.784 -2.835", "O -2.406 -1.289 1.463", "O -0.583 -3.913 -0.978", "O 2.018 1.306 2.084", "H 0.243 2.217 -2.467", "H -0.304 3.434 -1.479", "H -2.449 0.168 -1.484", "H -3.010 1.361 -0.468", "H 1.349 0.065 -0.764", "H 0.180 -0.896 -0.078", "H -0.401 3.060 1.156", "H -1.293 1.807 1.792", "H 2.866 -1.789 1.472", "H 1.321 -1.874 1.677", "H 2.618 2.146 0.512", "H 1.889 2.635 -0.765", "H -0.192 -1.103 -2.186", "H -0.581 -2.588 -2.275", "H -2.414 -0.611 0.748", "H -1.528 -1.734 1.358", "H -1.470 -4.271 -0.827", "H -0.382 -3.367 -0.165", "H 1.083 1.512 1.833", "H 2.074 0.322 2.052"], "saddle 1": ["N -0.206 2.010 0.841", "Si 0.237 0.709 -0.239", "N 1.818 0.746 -0.985", "N -0.479 -0.828 0.189", "N -0.734 0.991 -1.701", "F 1.548 0.180 1.552", "O -2.212 1.266 2.646", "O 2.130 -1.816 -2.038", "O 0.057 -0.128 3.708", "O 2.637 -2.142 0.846", "O -0.407 -1.285 -3.281", "O -3.139 -0.764 0.942", "H -0.516 2.857 0.366", "H 0.501 2.256 1.533", "H 2.596 0.921 -0.352", "H 1.901 1.357 -1.798", "H -0.535 -1.478 -0.594", "H -0.034 -1.312 0.966", "H -0.529 -0.429 -2.767", "H -0.486 1.822 -2.242", "H -2.691 0.566 2.150", "H -1.536 1.578 1.981", "H 2.105 -0.884 -1.677", "H 1.274 -1.860 -2.514", "H -0.780 0.310 3.447", "H 0.637 -0.019 2.910", "H 2.424 -2.198 -0.105", "H 2.250 -1.274 1.127", "H -1.742 1.030 -1.541", "H -0.261 -1.009 -4.198", "H -2.183 -0.772 0.626", "H -3.645 -0.400 0.201"], "intermediate 1": ["N -0.230 2.033 0.816", "Si 0.324 0.647 -0.129", "N 1.860 0.735 -0.997", "N -0.503 -0.891 0.156", "N -0.665 0.948 -1.638", "F 1.368 0.201 1.375", "O -2.218 1.354 2.651", "O 2.175 -1.817 -2.034", "O -0.010 -0.067 3.719", "O 2.641 -2.207 0.799", "O -0.330 -1.214 -3.278", "O -3.094 -0.787 1.094", "H -0.584 2.814 0.265", "H 0.431 2.392 1.504", "H 2.681 0.961 -0.439", "H 1.865 1.304 -1.842", "H -0.722 -1.411 -0.692", "H -0.058 -1.531 0.811", "H -0.453 -0.371 -2.720", "H -0.438 1.821 -2.119", "H -2.686 0.620 2.193", "H -1.544 1.639 1.966", "H 2.149 -0.884 -1.666", "H 1.322 -1.849 -2.518", "H -0.838 0.401 3.472", "H 0.532 -0.002 2.903", "H 2.453 -2.251 -0.160", "H 2.235 -1.357 1.071", "H -1.671 0.980 -1.461", "H -0.195 -0.900 -4.184", "H -2.151 -0.799 0.734", "H -3.644 -0.511 0.346"], "saddle 2": ["N 0.239 1.380 0.882", "Si 1.507 0.310 0.274", "N 1.324 -1.444 0.397", "N 3.004 1.049 -0.321", "N 0.712 0.302 -1.440", "F 2.195 0.306 1.902", "O -1.810 0.087 2.261", "O -2.408 -2.928 -0.776", "O 2.562 3.801 -0.359", "O -3.469 0.564 0.050", "O -1.662 -0.539 -1.691", "O -0.985 -2.476 1.590", "H -0.280 1.924 0.193", "H 0.525 1.998 1.639", "H 1.998 -1.905 1.006", "H 1.271 -1.961 -0.480", "H 3.258 0.865 -1.290", "H 3.828 0.928 0.266", "H 1.256 -0.260 -2.101", "H 0.700 1.242 -1.844", "H -1.058 0.545 1.782", "H -1.609 -0.867 2.116", "H -3.367 -2.868 -0.650", "H -2.142 -2.041 -1.161", "H 2.711 2.809 -0.332", "H 1.677 3.920 0.017", "H -2.983 0.417 0.893", "H -2.846 0.203 -0.630", "H -0.571 -0.158 -1.557", "H -1.875 -0.414 -2.627", "H -1.542 -2.705 0.811", "H -0.161 -2.081 1.180"], "intermediate 2": ["N 1.048 1.594 1.849", "Si 1.926 0.492 0.787", "N 3.443 0.904 0.061", "N 1.135 -1.031 0.385", "N 0.985 1.339 -0.758", "F 2.704 -0.250 2.140", "O -1.622 0.805 2.249", "O -1.983 1.516 -0.473", "O -2.786 -2.547 -0.433", "O 0.401 -0.597 -2.944", "O -2.017 -0.650 -1.991", "O -1.181 -1.871 1.718", "H 0.838 2.522 1.483", "H 1.459 1.705 2.775", "H 4.309 0.799 0.581", "H 3.546 1.554 -0.712", "H 1.675 -1.848 0.668", "H 0.854 -1.162 -0.586", "H 1.052 0.770 -1.615", "H 1.354 2.268 -0.978", "H -0.666 1.076 2.154", "H -1.587 -0.175 2.140", "H -1.968 1.226 0.465", "H -2.036 0.677 -1.032", "H -3.719 -2.385 -0.231", "H -2.514 -1.792 -1.079", "H 0.724 -1.509 -2.963", "H -0.557 -0.655 -2.592", "H -0.030 1.459 -0.594", "H -2.654 -0.540 -2.712", "H -1.781 -2.141 0.982", "H -0.354 -1.551 1.257"], "saddle 3": ["N 1.150 1.477 1.910", "Si 1.991 0.218 1.075", "N 3.495 0.437 0.295", "N 0.872 -0.785 0.233", "N 1.190 1.977 -1.062", "F 2.471 -0.704 2.351", "O -1.581 0.726 2.207", "O -1.920 1.410 -0.563", "O -2.822 -2.618 -0.227", "O 0.236 -1.248 -3.140", "O -2.049 -0.854 -1.933", "O -1.093 -2.036 1.846", "H 1.064 2.362 1.413", "H 1.482 1.659 2.858", "H 3.555 1.072 -0.495", "H 4.338 0.479 0.865", "H 1.285 -1.458 -0.414", "H 0.125 -0.296 -0.257", "H 1.460 1.555 -1.953", "H 1.456 2.962 -1.116", "H -0.630 1.005 2.152", "H -1.530 -0.256 2.163", "H -1.854 1.151 0.380", "H -1.980 0.544 -1.077", "H -3.736 -2.400 0.004", "H -2.543 -1.911 -0.926", "H 0.843 -0.595 -2.764", "H -0.650 -1.084 -2.666", "H 0.166 1.941 -1.017", "H -2.728 -0.750 -2.616", "H -1.745 -2.284 1.144", "H -0.318 -1.692 1.331"], "the products' complex": ["N 0.680 1.158 0.360", "Si -0.052 0.102 -0.845", "N 0.932 -1.057 -1.727", "N -0.109 -1.361 0.676", "N 3.431 -0.642 2.053", "F 0.201 1.298 -2.067", "O -2.818 -2.251 -1.364", "O -1.422 2.886 1.172", "O -1.672 0.054 -0.909", "O 3.607 -0.840 -0.756", "O -2.816 0.259 1.493", "O -2.852 2.350 -1.229", "H 1.335 1.843 -0.014", "H 1.088 0.747 1.197", "H 0.805 -1.691 0.998", "H -2.481 2.789 -2.008", "H -0.611 -1.004 1.493", "H -0.632 -2.181 0.360", "H 2.630 -1.158 2.426", "H 3.529 -0.769 0.233", "H 0.756 -2.051 -1.591", "H -2.520 -2.538 -2.239", "H -0.660 2.287 0.936", "H -1.971 2.865 0.359", "H 2.672 -0.901 -1.084", "H -2.500 1.153 1.716", "H 3.322 0.326 2.364", "H -2.361 -1.360 -1.213", "H 1.025 -0.874 -2.725", "H -2.415 0.123 0.584", "H -2.379 1.450 -1.180", "H 4.258 -1.009 2.530"]}, "run_times": ["search by a learned potential (OrbMol-v2) plus a model of solvation (32 atoms): 682 s on 32 vCPUs (AMD EPYC).", "convergence of saddles, with the descents to their ends, by B3LYP-D4 in C-PCM water, in PySCF, 4 runs (32 atoms): 407 to 853 s each on 8 vCPUs (AMD EPYC, Intel Xeon).", "relaxation of the lowest candidates by B3LYP-D4 in C-PCM water, in PySCF, 4 runs (32 atoms): 422 to 618 s each on 8 vCPUs (AMD EPYC, Intel Xeon).", "vibrations by B3LYP-D4 in C-PCM water, in PySCF, 7 runs (32 atoms): 499 to 886 s each on 32 vCPUs (AMD EPYC, Intel Xeon).", "def2-TZVPD single points in PySCF, in four functionals in SMD water, and in ωB97M-V also in C-PCM and a vacuum, 8 runs (32 atoms): 609 to 867 s each on 8 vCPUs (AMD EPYC, Intel Xeon).", "search by a learned potential (OrbMol-v2) plus a model of solvation, 3 runs (11 to 19 atoms): 122 to 645 s each on 16 vCPUs (AMD EPYC).", "relaxation of the lowest candidates by B3LYP-D4 in C-PCM water, in PySCF, 5 runs (2 to 19 atoms): 12 to 289 s each on 4 vCPUs (AMD EPYC, Intel Xeon).", "vibrations by B3LYP-D4 in C-PCM water, in PySCF, 4 runs (2 to 13 atoms): 7 to 189 s each on 4 vCPUs (AMD EPYC).", "vibrations by B3LYP-D4 in C-PCM water, in PySCF (19 atoms): 385 s on 16 vCPUs (AMD EPYC).", "search by a learned potential (OrbMol-v2) plus a model of solvation, 2 runs (2 to 4 atoms): 11 to 14 s each on 4 vCPUs (AMD EPYC).", "def2-TZVPD single points in PySCF, in four functionals in SMD water, and in ωB97M-V also in C-PCM and a vacuum, 5 runs (2 to 19 atoms): 11 to 246 s each on 4 vCPUs (AMD EPYC)."]}